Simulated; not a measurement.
{"formula": "PdAu2Zn2", "space_group": "R-3m", "property": "plasma frequency and Fermi velocity", "method": {"name": "r²SCAN", "program": "The DFT code and BoltzTraP2 26.3.1", "known_error": "In our tests on 28 metals, its plasma frequencies missed the measured ones by 13% in the median and were mostly too high, most of all in the magnets Fe and FeSn, at 1.7 and 2.6 times the measured."}, "notes": ["BoltzTraP2 interpolated the bands from 728 irreducible k-points. The sums over the Fermi surface are at 300 K, without spin–orbit coupling. The plasma frequency is Drude's, unscreened. All electrons are taken to have one mean free path λ, which isn't calculated. Correlations that make electrons heavier are left out."], "caution": "The crystal's structure or ground state is in some doubt; see the notes after the results.", "values": {"plasma_frequency_eV": 6.7, "rms_fermi_velocity_1e5_m_per_s": 11.3, "resistivity_times_mean_free_path_1e-16_ohm_m2": 13.2, "lowest_plasma_frequency_eV": 5.01, "highest_plasma_frequency_eV": 7.4, "resistivity_times_mean_free_path_along_best_axis_1e-16_ohm_m2": 11.1, "resistivity_times_mean_free_path_along_worst_axis_1e-16_ohm_m2": 20.9}, "structure": {"cell": {"a": 4.314, "c": 14.378}, "sites": [["Pd", "3a", 0, 0, 0], ["Au", "6c", 0, 0, 0.2126], ["Zn", "6c", 0, 0, 0.3976]], "relaxed_in": "r²SCAN", "starting_structure": "a calculated one from the Alexandria database"}, "ground_state": {"method": "r²SCAN", "program": "dft", "energy_above_hull_meV_per_atom": 16, "magnetic_order": "none"}, "notes_on_the_results": {"notes": ["The plasma frequency is 7.40 eV in the ab plane and 5.01 along c, with a root mean square of 6.70. On their own k-mesh, these sums have 0.21 states per eV and atom at the Fermi level.", "The resistivity times λ is 11.1 × 10⁻¹⁶ Ω m² in the ab plane and 20.9 along c, with a harmonic mean of 13.2.", "The remaining notes are on the crystal's structure and ground state.", "The crystal's relaxation began in space group C2/m with 5 atoms in the primitive cell, and ended within 0.03 Å of the higher symmetry of space group R-3m.", "Another structure of this formula, one from our own calculations in space group I4/mmm, lies 15 meV per atom below the crystal."]}, "run_times": {"this_property": ["r²SCAN single point with band energies, 2 runs (5 atoms, 567 k-points): 11 s (bands at 270 k-points) and 13 s (bands at 320 k-points) on 4 vCPUs (AMD EPYC).", "r²SCAN single point with band energies (5 atoms, 567 k-points, bands at 728 k-points): 7 s on 16 vCPUs (Intel Xeon).", "BoltzTraP2, band interpolation and Boltzmann transport, 2 runs (5 atoms, 4 bands): 7 s (270 irreducible k-points) and 10 s (728 irreducible k-points) on 4 vCPUs (AMD EPYC).", "Together these used 4.6 vCPU-minutes."]}}